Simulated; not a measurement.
{"fragment": "CHCHCHCHCCHO", "formula": "C6H5O", "face": "Ir(211)", "about": "Part of a network of reactions for the thermal atomic layer deposition of Ir on itself. The slab was cut from the crystal at rev-vdW-DF2's lattice (a = 3.859 Å), and is 8.5 Å thick, with its lowest 50% of atoms held. It has (111) terraces three atoms wide, between (100) steps. In rev-vdW-DF2's tests of this slab with Cl, CO and an adatom, a finer k-mesh than the energies' moved an energy of adsorption by up to 0.008 eV (0.4%), a wider cell (where the site was the same) by 0.009 eV (0.5%), and more held layers by 0.02 eV (1.2%), where the percentages are of those energies' mean size.", "method": "Plane-wave PAW DFT. rev-vdW-DF2 made the structures and vibrations, from starts that learned potentials proposed, and r²SCAN+rVV10, optB88-vdW and RPBE are single points on those structures. optB88-vdW is close kin to rev-vdW-DF2, so their agreement shows little, and RPBE has no dispersion, so it binds large fragments too weakly. A star marks what is adsorbed. Each fragment is alone in its cell on a clean face, where a film that grows is crowded and rough. Energies are electronic, with no zero-point energy unless they say so. The slab is Ir72, with its lowest 36 atoms held, in a cell of 1.09 nm² by 25 Å, with a dipole correction. Its k-mesh is 2×2 shifted for structures and 3×3 shifted for energies, which are extrapolated from a Gaussian smearing of 0.2 eV. Each energy had a search for lower electronic states. rev-vdW-DF2's also tested for a magnet, and the other methods have spin only where it found one. Free molecules and solids were relaxed in rev-vdW-DF2 too, in cells and meshes of their own, and each method has one cutoff for them and the slab. Atoms count as bonded within 1.22 times the sum of their covalent radii plus 0.1 Å, and hollows of different stacking aren't told apart. Wavenumbers are with the slab held still, so by the reduced mass the stretch of a bond to one of its atoms is too low, by up to about half where that atom is much the lighter.", "search": "The learned potential PET-MAD relaxed 112 starts, which were made by docking it at random sites. It then tried 96 changes to the lowest. Another learned potential relaxed 144 more starts. DFT relaxed 5 of the proposed structures.", "known_errors": ["Against 9 binding energies of H, O and small molecules on Ru, Rh and Ir, derived from measurements, the mean absolute error was 0.33 eV (29% of the mean size) in rev-vdW-DF2, 0.49 (43%) in r²SCAN+rVV10, 0.33 (29%) in optB88-vdW and 0.29 (25%) in RPBE. In rev-vdW-DF2, all of them were too strong. RPBE's error is mostly that of NH₃ and two alkanes, which it binds too weakly or not at all. In rev-vdW-DF2, 7 differences between them of over 0.2 eV (0.61 on average) were 25% off, and 100% had the right sign. So rev-vdW-DF2 missed our pass mark (0.2 eV and 25%, with differences under 50% off and 85% right in sign). Trends between faces are barely tested. No measured case had a halogen, a precursor or a large ligand, or was on Mo or a compound.", "A random 75 early fragments were searched again, about three times as hard and from another seed. In rev-vdW-DF2 that found a state over 0.1 eV lower (3% of a mean formation energy) in 6 of them, by at most 0.8 eV. The larger ones among them had had about 50 to 65 starts on PET-MAD, where later ones have 112."], "first_starts_that_became_something_else_on_PET-MAD": {"cyclo[C(CHO)CHCHCHCH]*": 6, "CHCHCHCHCCO* + H*": 4, "cyclo[C(CHO)CH(CH)CHCH]*": 2, "CHCCHCHCCHO* + H*": 2, "others": 6}, "formation_energy_eV": {"reaction": "6 CH4(g) + H2O(g) → CHCHCHCHCCHO* + 10.5 H2(g)", "rev-vdW-DF2": 4.71, "r²SCAN+rVV10": 5.23, "optB88-vdW": 4.81, "RPBE": 7.16, "range": "2.45 eV, 45% of their mean size (0.52 eV without RPBE)", "signs": "agree"}, "in_rev-vdW-DF2": {"bonded": "C to 2 Ir (×2); C to 1 Ir (×3); O to 1 Ir", "bonds_to_the_slab_Å": {"C1–Ir(s)": [2.04, 2.13], "C3–Ir(s)": [2.17], "C5–Ir(s)": [2.28], "C7–Ir(s)": [2.22], "C9–Ir(s)": [2.13, 2.15], "O12–Ir(s)": [2.08]}, "own_bonds_Å": {"C1–C3": 1.43, "C3–C5": 1.48, "C5–C7": 1.43, "C7–C9": 1.47, "C9–C10": 1.42, "C10–O12": 1.28}, "bader_charge_e": -0.63, "bader_charges_e": {"C1": -0.25, "C3": -0.08, "C5": -0.06, "C7": -0.07, "C9": -0.22, "C10": 0.77, "O12": -1.03}, "work_function_eV": {"clean": 5.53, "with_it": 4.65}, "d_band_centre_of_the_bonded_atoms_when_clean_eV": -2.05, "largest_move_of_a_slab_atom_Å": 0.18, "wavenumbers_cm-1": "111 150 186 261 284 329 349 379 401 449 478 531 576 618 768 774 830 861 882 895 936 1010 1051 1133 1193 1195 1291 1345 1357 1397 1418 2958 3013 3022 3035 3064", "poses_and_their_eV_above_it_on_the_structures_mesh": [["C to 2 Ir (×2); C to 1 Ir (×3); O to 1 Ir", 0.0], ["C to 2 Ir (×2); C to 1 Ir; O to 1 Ir", 0.71]], "structure_Å": "C1 0.00 0.00 1.58; H2 0.59 0.76 2.11; C3 -1.33 -0.31 2.00; H4 -1.81 0.27 2.80; C5 -1.97 -1.60 1.68; H6 -3.03 -1.69 1.96; C7 -1.26 -2.81 1.45; H8 -1.79 -3.75 1.63; C9 0.20 -2.85 1.25; C10 1.14 -3.29 2.22; H11 0.81 -3.65 3.21; O12 2.40 -3.29 2.02; Ir(s) -1.33 0.67 0.06; Ir(s) 0.81 -1.14 0.11; Ir(s) -1.72 -1.97 -0.56; Ir(s) 0.50 -3.70 -0.67; Ir(s) 2.95 -2.89 0.05"}, "run_times": ["a search for a fragment's poses with the learned potential PET-MAD (84 atoms): 648 s on 16 vCPUs (AMD EPYC).", "relaxations with a learned potential, and not DFT (84 atoms): 26 s on one shared H100.", "rev-vdW-DF2 relaxation of a slab, 6 runs (72 to 84 atoms): 37 to 240 s each on 16 vCPUs (AMD EPYC, Intel Xeon).", "rev-vdW-DF2 single point on a slab, with a search for lower electronic states, 3 runs (72 to 84 atoms): 23 to 502 s each on 16 vCPUs (AMD EPYC).", "r²SCAN+rVV10 single point on a slab, with a search for lower electronic states, 2 runs (72 to 84 atoms): 120 to 456 s each on 16 vCPUs (AMD EPYC, Intel Xeon).", "optB88-vdW single point on a slab, with a search for lower electronic states, 2 runs (72 to 84 atoms): 48 to 71 s each on 16 vCPUs (AMD EPYC).", "RPBE single point on a slab, with a search for lower electronic states, 2 runs (72 to 84 atoms): 37 to 45 s each on 16 vCPUs (AMD EPYC).", "rev-vdW-DF2 force constants of an adsorbate by finite differences in the DFT code, 2 runs (84 atoms): 887 to 2,178 s each on 16 vCPUs (Intel Xeon)."]}